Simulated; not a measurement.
{"material": "amorphous Al₇₇Ti₂₃ oxide", "nominal_atomic_percent": {"Al": 29.45, "O": 61.76, "Ti": 8.8}, "how_its_cells_were_made": "The learned potential PET-MAD-S 1.6 cooled 6 melts of about 102 atoms (starting temperature 2900 to 3800 K) at 63 to 84 K/ps, with its pressure corrected to DFT's, to 45% of their starting temperature, and then to 300 K in a few ps. VASP, in r²SCAN+rVV10 without spin, then relaxed each glass's atoms and volume at 0 K. Springs kept the hot anions from pairing. So fast a quench leaves more disorder than a real glass has, and the composition may really crystallise or unmix.", "cell": "Number 4 of 6. One cell's values scatter about the glass's.", "atoms_in_the_cell": {"Al": 30, "O": 63, "Ti": 9}, "structure": {"method": "A learned potential's quench, last relaxed in r²SCAN+rVV10 by our DFT code.", "cubic_cell_side_angstrom": 10.328, "positions_angstrom": {"Al": [[5.15, 1.32, 8.77], [4.44, 4.32, 5.29], [7.14, 5.15, 2.15], [3.97, 9.05, 5.06], [3.57, 9.29, 0.09], [9.38, 5.61, 4.22], [0.9, 7.99, 2.92], [2.44, 1.42, 1.41], [1.21, 5.08, 1.96], [5.4, 1.2, 5.64], [9.33, 7.65, 0.44], [10.19, 2.8, 2.81], [6.29, 8.15, 3.08], [3.45, 6.73, 3.72], [7.1, 5.56, 6.12], [9.0, 8.3, 5.21], [1.21, 9.72, 5.21], [2.14, 3.56, 6.57], [3.18, 3.85, 9.94], [0.79, 8.7, 7.78], [9.6, 4.48, 10.25], [4.16, 4.01, 2.33], [9.76, 1.37, 5.47], [6.72, 9.5, 7.16], [2.89, 0.6, 7.52], [5.02, 0.87, 2.55], [2.6, 1.7, 4.18], [7.35, 2.99, 4.57], [8.18, 1.6, 8.44], [3.23, 6.6, 6.92]], "O": [[4.39, 7.33, 8.0], [5.07, 8.3, 0.31], [7.88, 4.63, 3.66], [0.07, 8.6, 1.51], [3.0, 3.09, 5.11], [7.47, 3.16, 8.87], [10.13, 7.99, 9.1], [5.61, 2.97, 5.1], [3.18, 7.34, 5.35], [5.44, 9.58, 5.99], [0.3, 4.59, 3.47], [1.2, 1.19, 5.31], [3.86, 2.29, 2.43], [0.15, 3.65, 1.26], [2.75, 9.73, 6.21], [5.45, 5.4, 9.76], [2.04, 2.26, 7.76], [5.57, 5.67, 5.47], [3.67, 0.09, 1.46], [8.21, 8.63, 6.87], [6.94, 6.84, 2.21], [3.82, 0.06, 9.02], [3.95, 5.05, 3.68], [10.17, 3.25, 9.04], [6.74, 0.81, 7.85], [6.63, 1.75, 3.03], [9.87, 7.29, 3.81], [1.87, 9.18, 3.72], [6.12, 0.89, 10.32], [9.17, 1.1, 2.2], [8.62, 6.4, 5.68], [3.33, 4.87, 6.69], [9.5, 10.13, 4.68], [0.14, 6.06, 0.58], [4.42, 1.51, 7.1], [9.4, 5.43, 8.46], [0.49, 4.14, 6.31], [1.45, 1.91, 2.84], [1.99, 6.62, 2.67], [4.17, 0.58, 4.26], [8.28, 9.18, 0.64], [1.16, 0.47, 0.5], [4.71, 2.96, 9.54], [6.88, 6.3, 7.72], [2.27, 2.4, 10.26], [5.76, 4.12, 1.69], [9.33, 1.87, 7.1], [1.25, 10.33, 8.21], [7.99, 4.53, 0.7], [7.24, 1.07, 5.26], [2.44, 7.96, 10.31], [0.28, 8.55, 6.14], [9.32, 0.88, 9.59], [6.25, 9.8, 2.29], [9.12, 2.45, 4.24], [2.86, 4.53, 1.27], [2.3, 5.12, 9.15], [7.94, 6.95, 9.91], [7.54, 8.8, 4.15], [1.79, 7.24, 7.76], [4.61, 8.08, 3.56], [7.89, 3.95, 6.19], [6.62, 8.79, 8.79]], "Ti": [[6.53, 9.53, 0.28], [0.87, 1.65, 9.19], [8.45, 7.09, 8.19], [5.66, 7.11, 9.13], [9.41, 3.9, 7.33], [7.79, 0.35, 3.6], [1.52, 6.69, 9.51], [9.76, 0.04, 0.91], [6.34, 3.9, 10.11]]}}, "density": {"method": "The volume that VASP's r²SCAN+rVV10 gave after the learned potential's quench.", "known_error": "It was 4% from the measured density (root mean square) in 45 oxide glasses and dense films.", "g_per_cm3": 3.39}, "thermal_conductivity": {"method": "Calculated by the harmonic theory of Allen and Feldman, in r²SCAN+rVV10 without spin, by our plane-wave PAW DFT code. That relaxed the cell's atoms again at its volume, to 0.003 eV/Å, and found its force constants by perturbation theory, at 500 eV and Γ. They were interpolated to 4×4×4 wavevectors, with the long-ranged forces of the Born charges. A mode's diffusivity sums its couplings to the others by the heat flux, and we gave that sum's delta function a Gaussian's standard deviation of 1.4 meV, which is four spacings of the lower half of the modes. The modes have Bose–Einstein statistics, and the structure is frozen at every temperature. Anharmonicity, the long free paths of sound waves, any electrons' heat and a film's interfaces are left out.", "known_error": "It usually reads low, and it failed its check on films. For about 55 bulk oxide glasses at room temperature, it gave a median 0.8 of the measured value, and 0.65 to 1.1 for eight in ten. About a quarter of those were measured as diffusivities, which we multiplied by our own heat capacities. For 19 oxide and nitride films the median was 0.8 too, but that range was 0.5 to 1.6, and it predicted the changes between one laboratory's films no better than assuming none. In–Zn and In–Ga–Zn oxides read 0.45 to 0.75, and no oxide of Hf or Zr could be checked. Other temperatures are nearly unchecked, and the cold values can be much lower still, as Si₃N₄'s was at 100 K.", "at_300_k_w_per_m_k": 1.44, "along_x_y_and_z_at_300_k_w_per_m_k": [1.54, 1.41, 1.37], "by_temperature_w_per_m_k": {"100 K": 0.567, "150 K": 0.887, "200 K": 1.13, "250 K": 1.31, "300 K": 1.44, "400 K": 1.6, "500 K": 1.7, "600 K": 1.76}}, "dielectric_response": {"method": "Perturbation theory in r²SCAN+rVV10 by our DFT code, on a shifted 2×2×2 mesh, with the ions' part from the harmonic modes at Γ. One soft mode can dominate that part in a cell.", "known_error": "These weren't themselves checked against measurements. In 356 oxide cells both constants were a median 2% above those of a method in VASP, whose static constant erred by about 25% against measured oxides. That one was 1.6 to 1.8 times too high for five of nine films with much La or Zr, and only 0.4 to 0.6 of the four highest measured constants, those of Nb₂O₅, SrTa₂O₆, LaLuO₃ and a bismuth borate.", "electronic_dielectric_constant": 3.44, "static_dielectric_constant": 12.1, "mean_born_charges_e": {"Al": 2.93, "O": -2.0, "Ti": 4.24}}, "run_times": ["r²SCAN+rVV10 relaxation, perturbation theory with a field and Allen–Feldman sums in our DFT code (102 atoms): 434 s on 16 vCPUs (AMD EPYC)."]}